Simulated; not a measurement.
{"title": "Diffusion of H through Ti₂AlC, as an interstitial", "series": ["H in conducting carbides, between the sites", "Light impurities in Ti₂AlC, between the sites"], "method": "Plane-wave PAW DFT in VASP 6.6.1, in a neutral periodic cell of the ideal crystal, of fixed size, with no spin–orbit coupling. The supercells have no spin, though PBEsol tested the guest's main structures for a moment. The learned potentials PET-OMat-S 1.0 and PET-MAD-S 1.6 proposed structures and shaped the optimiser's steps, and give none of the values. r²SCAN relaxed them with quicker settings: a coarse 2×2×2 k-mesh, a smearing of 0.2 eV, a cutoff of 400 eV, and softer PAW datasets, some with fewer semicore shells. Those also gave the guest's force constants, by central differences with the host held still. Its final energies are single points at 500 eV, with the recommended or harder datasets, on a 5×5×4 mesh in the coarse mesh's density (Harris's energy), extrapolated from a smearing of 0.1 eV to none. For those each structure was given any symmetry that it had within 0.1 Å, and stretched to those datasets' lattice, which was relaxed at 800 eV. r²SCAN+rVV10, PBEsol and RPBE gave single points at those structures on the coarse mesh, stretched to each one's own lattice (for r²SCAN+rVV10 only to first order, by the pressure), and take r²SCAN's correction for the mesh and its force constants. Each relaxed its own gases and elements.", "search": "Between them the potentials found 16 forms and tried 84 paths. r²SCAN's runs on those that could matter numbered 11 for single points, 3 for relaxations and 2 for searches for saddles. Each new saddle that converged was followed down to its ends. Twenty random cases were searched again, harder and from another seed but with the same potentials. They gave no path that was over 0.02 eV (1%) lower. The guest may push out a host atom that stays near, but the crystal has no other defect. In a real film, grain boundaries are often much faster than the lattice.", "definitions": "A migration barrier is the highest saddle of the lowest path found on which the guest can travel without end in those directions, over its lowest form. Directions are on the conventional cell's three axes. The diffusivity is a lone interstitial's, from harmonic transition-state theory for each hop found, summed over the crystal's network of them. It counts only the guest's own vibrations, and leaves out the host's, tunnelling, recrossing, expansion, melting and changes of phase. The theory fails where a barrier is under a few kT, and an error of 0.1 eV is 0.75 decades at 400 °C. The activation energy and D₀ are those of the tangent to ln D against 1/kT. The permeability is the interstitials' steady flux times a film's thickness, with 1 bar of each named gas on one side and no guest on the other. It assumes a dilute solution, surfaces in equilibrium with the gases, and that no compound of the guest forms, so under a reactive gas it's only a coefficient, to be scaled down to the guest's real activity. A relaxation volume is the defect's swelling of the crystal at a fixed shape: the rise in the cell's pressure times its volume, over the bulk modulus for an even scaling of the perfect crystal. A free crystal's can differ much where the crystal is anisotropic or its atoms shift under pressure, and a small one even in sign. The strain energy is roughly what the even swelling would release, and hasn't been taken off.", "known_errors": "The main method was set against measurements of hydrogen in compounds: 1 of its activation energies was off by 22% (0.10 eV too high). That had too few cases for a verdict. Any other quantity here is unchecked. In tests, a still finer mesh moved barriers by up to 0.04 eV (3%) in eight cases, harder datasets at 600 eV by up to 0.01 eV (1%) in six, and a self-consistent density by as much in five. The fine mesh's own correction can be 0.2 eV (about 10%), so the path that the coarse one chose may not be quite the lowest. The cell's size wasn't tested. Relaxation volumes come from the coarse mesh, and were up to 12% off for five interstitials, and probably about 20% for copper's vacancy, though one doubtful test gave 50%. A hop that seemed to lie well under the highest had only one single point, which can miss its top.", "host": {"name": "Ti₂AlC", "structure": "layered MAX phase", "space_group": "P6_3/mmc (194)", "r²SCAN lattice constants, Å": [3.057, 3.057, 13.713], "r²SCAN bulk modulus, under a uniform stretch with no relaxation, GPa": 170, "supercell": "128 sites, about 12 Å or more from their images", "formation energy, eV per atom": {"r²SCAN": -0.82, "r²SCAN+rVV10": -0.82, "PBEsol": -0.76, "RPBE": -0.73}, "r²SCAN mean Bader charges, e": {"Ti": 1.42, "Al": -0.82, "C": -2.02}}, "traps": "In r²SCAN, the Al vacancy binds this guest by 0.73 eV. In r²SCAN, the C vacancy binds this guest by 0.42 eV. In r²SCAN, the Ti vacancy binds this guest by 0.81 eV. That vacancy isn't a plain one: when alone a host atom takes another element's site, and with the guest a host atom takes another element's site. Such traps lower the effective diffusivity, but not the steady permeation by interstitials.", "values": {"migration barrier within the (0 0 1) plane, eV": {"static": {"r²SCAN": 0.39, "r²SCAN+rVV10": 0.39, "PBEsol": 0.37, "RPBE": 0.35}, "with zero-point energies": {"r²SCAN": 0.34, "r²SCAN+rVV10": 0.35, "PBEsol": 0.32, "RPBE": 0.3}}, "migration barrier in all three dimensions, eV": {"static": {"r²SCAN": 1.98, "r²SCAN+rVV10": 1.99, "PBEsol": 1.92, "RPBE": 1.85}, "with zero-point energies": {"r²SCAN": 2.03, "r²SCAN+rVV10": 2.04, "PBEsol": 1.97, "RPBE": 1.9}}, "agreement": "r²SCAN, r²SCAN+rVV10, PBEsol and RPBE put the lowest static barrier from 0.35 to 0.39 eV, a spread of 10% of r²SCAN's value.", "diffusivity in the fastest direction": {"direction, in r²SCAN at 400 °C": "within the (0 0 1) plane", "log₁₀ D, with D in m²/s": {"100 °C": {"r²SCAN": -11.1, "r²SCAN+rVV10": -11.2, "PBEsol": -11.0, "RPBE": -10.5}, "400 °C": {"r²SCAN": -8.9, "r²SCAN+rVV10": -9.0, "PBEsol": -8.9, "RPBE": -8.7}, "800 °C": {"r²SCAN": -8.0, "r²SCAN+rVV10": -8.0, "PBEsol": -8.0, "RPBE": -7.8}}, "activation energy at 400 °C, eV": {"r²SCAN": 0.35, "r²SCAN+rVV10": 0.35, "PBEsol": 0.33, "RPBE": 0.3}, "log₁₀ D₀ at 400 °C, with D₀ in m²/s": {"r²SCAN": -6.3, "r²SCAN+rVV10": -6.4, "PBEsol": -6.5, "RPBE": -6.4}}, "diffusivity in the slowest direction": {"direction, in r²SCAN at 400 °C": "along [0 0 1]", "log₁₀ D, with D in m²/s": {"100 °C": {"r²SCAN": -32.4, "r²SCAN+rVV10": -32.5, "PBEsol": -31.8, "RPBE": -30.7}, "400 °C": {"r²SCAN": -20.1, "r²SCAN+rVV10": -20.2, "PBEsol": -19.8, "RPBE": -19.2}, "800 °C": {"r²SCAN": -14.5, "r²SCAN+rVV10": -14.6, "PBEsol": -14.4, "RPBE": -14.0}}, "activation energy at 400 °C, eV": {"r²SCAN": 2.02, "r²SCAN+rVV10": 2.03, "PBEsol": 1.97, "RPBE": 1.89}, "log₁₀ D₀ at 400 °C, with D₀ in m²/s": {"r²SCAN": -5.0, "r²SCAN+rVV10": -5.0, "PBEsol": -5.1, "RPBE": -5.1}}, "r²SCAN's diffusivity of deuterium over that of H": {"100 °C": 0.63, "400 °C": 0.73, "800 °C": 0.73}, "log₁₀ of the permeability in the fastest direction, in atoms m⁻¹ s⁻¹": {"under H₂": {"100 °C": {"r²SCAN": 17.4, "r²SCAN+rVV10": 18.1, "PBEsol": 19.6, "RPBE": 15.3}, "400 °C": {"r²SCAN": 18.1, "r²SCAN+rVV10": 18.5, "PBEsol": 19.3, "RPBE": 16.9}, "800 °C": {"r²SCAN": 18.5, "r²SCAN+rVV10": 18.7, "PBEsol": 19.2, "RPBE": 17.7}}}}, "the lowest form, in r²SCAN": {"form": "The guest lies 1.56 Å from the nearest site, which is one of Al.", "guest's nearest atoms' distances, Å": {"Al": [1.7], "Ti": [1.92, 1.92, 1.92]}, "guest's Bader charge, e": -0.92, "guest's Bader volume, Å³": 6.8, "quanta of the guest's vibrations, meV": [148, 148, 182], "relaxation volume, Å³": -0.2, "strain energy of the fixed cell, eV": 0.0, "atoms around the guest (x y z from it, Å)": "Al 0.00 0.00 -1.70; Ti -1.54 -0.89 0.73; Ti 1.54 -0.89 0.73; Ti 0.00 1.78 0.73; C 0.00 -1.77 1.88; C -1.53 0.88 1.88; C 1.53 0.88 1.88; Ti 0.00 0.00 3.04; Al -3.07 0.00 -1.56; Al -1.54 -2.65 -1.56; Al 3.07 0.00 -1.56; Al 1.53 2.66 -1.56; Al 1.54 -2.65 -1.56; Al -1.53 2.66 -1.56"}, "the highest saddle for travel within the (0 0 1) plane, in r²SCAN": {"on a hop in which": "the guest moves 1.8 Å", "form": "The guest lies 1.51 Å from the nearest site, which is one of Al.", "guest's nearest atoms' distances, Å": {"Al": [1.69], "Ti": [1.84, 1.84]}, "guest's Bader charge, e": -0.92, "guest's Bader volume, Å³": 7.2, "quanta of the guest's vibrations across the path, meV": [181, 199], "relaxation volume, Å³": -0.1, "strain energy of the fixed cell, eV": 0.0, "atoms around the guest (x y z from it, Å)": "Al -0.82 -0.48 1.39; Ti 0.84 -1.29 -1.01; Ti -0.70 1.37 -1.01; C 0.83 0.48 -2.19; Al 2.41 -0.43 1.28; Al 0.84 2.30 1.28; Ti -2.26 -1.30 -1.02; Ti 2.36 1.36 -1.01; C -0.71 -2.17 -2.16; C -2.23 0.47 -2.16; Ti -0.71 -0.41 -3.31; Al 0.83 -3.06 1.27; Al -2.23 2.25 1.27"}, "the highest saddle for travel in all three dimensions, in r²SCAN": {"on a hop in which": "the guest moves 1.51 Å", "form": "The guest lies 1.04 Å from the nearest site, which is one of C.", "guest's nearest atoms' distances, Å": {"C": [1.12]}, "guest's Bader charge, e": -0.25, "guest's Bader volume, Å³": 2.7, "quanta of the guest's vibrations across the path, meV": [272, 301], "relaxation volume, Å³": 0.8, "strain energy of the fixed cell, eV": 0.0, "atoms around the guest (x y z from it, Å)": "C 0.56 -0.97 0.00; Ti -1.12 -0.02 1.27; Ti 0.57 0.96 -1.27; C -1.00 1.74 0.00; Ti 2.07 -0.01 1.15; Ti -1.03 -1.80 -1.15; C -2.54 -0.91 0.01; C 2.05 1.75 -0.01; Ti 0.52 2.63 1.15; Ti -2.54 0.86 -1.15; Ti 0.51 -2.68 1.17; Ti 2.07 -1.79 -1.17"}, "path": {"about": "These hops can be repeated without end, with any steps between forms that differ by under 0.35 Å, which are taken to have no barrier and aren't listed. Energies here are r²SCAN's with the quicker settings, which can be 0.1 eV or more off, over form A, which is the lowest. A form with no energy wasn't fully relaxed in DFT, and its shape may be a learned potential's.", "forms": {"A": {"energy, eV": 0.0, "form": "The guest lies 1.56 Å from the nearest site, which is one of Al.", "guest's nearest atoms' distances, Å": {"Al": [1.7], "Ti": [1.92, 1.92, 1.92]}}, "B": {"energy, eV": 0.17, "form": "The guest lies 2.07 Å from the nearest site, which is one of Ti.", "guest's nearest atoms' distances, Å": {"Ti": [2.04, 2.04, 2.04], "Al": [2.21, 2.21, 2.21], "C": [2.33]}}}, "hops": [{"from": "A", "to": "B", "in which": "the guest moves 1.8 Å", "top, eV": 0.39}, {"from": "B", "to": "A", "in which": "the guest moves 1.8 Å", "top, eV": 0.39}]}, "run_times": ["a perfect crystal, relaxed in r²SCAN in VASP, 5 runs (1 to 8 atoms): 50 to 968 s each on 32 vCPUs (AMD EPYC).", "a perfect crystal, relaxed in PBEsol in VASP, 4 runs (1 to 8 atoms): 27 to 442 s each on 32 vCPUs (AMD EPYC).", "a perfect crystal, relaxed in RPBE in VASP, 4 runs (1 to 8 atoms): 27 to 431 s each on 32 vCPUs (AMD EPYC, Intel Xeon).", "a perfect crystal, relaxed in r²SCAN+rVV10 in VASP, 4 runs (1 to 8 atoms): 52 to 837 s each on 32 vCPUs (AMD EPYC).", "a reference gas, relaxed in r²SCAN in VASP, with its vibrations (2 atoms): 197 s on 16 vCPUs (AMD EPYC).", "a reference gas, relaxed in PBEsol in VASP, with its vibrations (2 atoms): 195 s on 16 vCPUs (AMD EPYC).", "a reference gas, relaxed in RPBE in VASP, with its vibrations (2 atoms): 90 s on 16 vCPUs (AMD EPYC).", "a reference gas, relaxed in r²SCAN+rVV10 in VASP, with its vibrations (2 atoms): 550 s on 16 vCPUs (AMD EPYC).", "single points in r²SCAN and r²SCAN+rVV10 in VASP, with Bader charges by critic2, and r²SCAN's levels on the fine mesh, 6 runs (128 to 129 atoms): 3,452 to 6,542 s each on 32 vCPUs (AMD EPYC, Intel Xeon).", "a PBEsol single point in VASP, on the coarse mesh, 6 runs (128 to 129 atoms): 554 to 1,173 s each on 16 vCPUs (AMD EPYC, Intel Xeon).", "a RPBE single point in VASP, on the coarse mesh, 6 runs (128 to 129 atoms): 841 to 1,584 s each on 16 vCPUs (AMD EPYC, Intel Xeon).", "a search for forms and paths with the learned potential PET-OMat-S 1.0, which only proposes structures (129 atoms): 919 s on 8 vCPUs (AMD EPYC).", "a search for forms and paths with the learned potential PET-MAD-S 1.6, which only proposes structures (129 atoms): 1,111 s on 8 vCPUs (AMD EPYC).", "the choice of the next runs, with any further paths from the learned potential PET-OMat-S 1.0, 3 runs: 2 to 3 s each on 4 vCPUs (AMD EPYC).", "a r²SCAN single point in VASP, to screen a proposed structure, 11 runs (129 atoms): 560 to 1,230 s each on 16 vCPUs (AMD EPYC, Intel Xeon).", "a r²SCAN relaxation in VASP, with the guest's force constants, 3 runs (129 atoms): 1,773 to 3,572 s each on 32 vCPUs (Intel Xeon).", "a r²SCAN search for a saddle in VASP, with the guest's force constants and a descent to its ends, 2 runs (129 atoms): 2,396 to 3,428 s each on 32 vCPUs (AMD EPYC).", "PBEsol single points in VASP, with and without spin, 2 runs (129 atoms): 1,738 to 2,594 s each on 16 vCPUs (AMD EPYC)."]}